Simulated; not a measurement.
{"series": "BBr3*, on the clean faces of conductors", "what_changes": "the face", "about": "These values are gathered from the members' own records, and the series may have further members that aren't given here. A pair of members is compared in the methods that have both. The methods disagree on it if two put it in opposite orders, each by more than any stated margin, and it's otherwise too close to tell if one is within that margin. Signs are counted likewise. A percentage is null where the mean size is within the margin. Agreement between methods doesn't show that they're right.", "quantities": [{"quantity": "the energy of BBr3(g) → BBr3*, in eV", "methods_and_checks": ["Plane-wave PAW DFT. rev-vdW-DF2 made the structures and vibrations, from starts that learned potentials proposed, and r²SCAN+rVV10, optB88-vdW and RPBE are single points on those structures. optB88-vdW is close kin to rev-vdW-DF2, so their agreement shows little, and RPBE has no dispersion, so it binds large fragments too weakly. A star marks what is adsorbed. Each fragment is alone in its cell on a clean face, where a film that grows is crowded and rough. Energies are electronic, with no zero-point energy unless they say so. Against 9 binding energies of H, O and small molecules on Ru, Rh and Ir, derived from measurements, the mean absolute error was 0.33 eV (29% of the mean size) in rev-vdW-DF2, 0.49 (43%) in r²SCAN+rVV10, 0.33 (29%) in optB88-vdW and 0.29 (25%) in RPBE. In rev-vdW-DF2, all of them were too strong. RPBE's error is mostly that of NH₃ and two alkanes, which it binds too weakly or not at all. In rev-vdW-DF2, 7 differences between them of over 0.2 eV (0.61 on average) were 25% off, and 100% had the right sign. So rev-vdW-DF2 missed our pass mark (0.2 eV and 25%, with differences under 50% off and 85% right in sign). Trends between faces are barely tested. No measured case had a halogen, a precursor or a large ligand, or was on Mo or a compound."], "members": [{"member": "Mo(110)", "note": "In DFT 3 of its 5 starts didn't stay whole, and the lowest of those became BBr* + 2 Br*, so this minimum may be a high and short-lived one, whose energy is no guide to how strongly the face binds it.", "rev-vdW-DF2": -0.85, "r²SCAN+rVV10": -0.96, "optB88-vdW": -0.89, "RPBE": 0.04}, {"member": "Mo(111)", "note": "In DFT 1 of its 2 starts didn't stay whole, and the lowest of those became B* + 3 Br*, so this minimum may be a high and short-lived one, whose energy is no guide to how strongly the face binds it.", "rev-vdW-DF2": -3.04, "r²SCAN+rVV10": -3.39, "optB88-vdW": -3.09, "RPBE": -1.93}, {"member": "W(110)", "note": "In DFT 4 of its 5 starts didn't stay whole, and the lowest of those became BBr* + 2 Br*, so this minimum may be a high and short-lived one, whose energy is no guide to how strongly the face binds it.", "rev-vdW-DF2": -0.81, "r²SCAN+rVV10": -0.96, "optB88-vdW": -0.82, "RPBE": 0.09}], "agreement": {"margin": 0.05, "all methods but RPBE": {"on_each_member's_sign": {"agree": 3, "disagree": 0}, "on_each_pair's_order": {"agree": 2, "disagree": 0, "too_close_to_tell": 1}}, "all methods": {"on_each_member's_sign": {"agree": 1, "disagree": 1, "too_close_to_tell": 1}, "on_each_pair's_order": {"agree": 2, "disagree": 0, "too_close_to_tell": 1}}, "r²SCAN+rVV10 against rev-vdW-DF2": {"on_each_member's_sign": {"agree": 3, "disagree": 0}, "on_each_pair's_order": {"agree": 2, "disagree": 0, "too_close_to_tell": 1}, "mean_difference": -0.203, "mean_absolute_difference_as_percent_of_the_mean_size": 13.0, "mean_absolute_difference_in_changes_between_members_as_percent_of_their_mean_size": 10.8}, "optB88-vdW against rev-vdW-DF2": {"on_each_member's_sign": {"agree": 3, "disagree": 0}, "on_each_pair's_order": {"agree": 2, "disagree": 0, "too_close_to_tell": 1}, "mean_difference": -0.0333, "mean_absolute_difference_as_percent_of_the_mean_size": 2.1, "mean_absolute_difference_in_changes_between_members_as_percent_of_their_mean_size": 1.8}, "RPBE against rev-vdW-DF2": {"on_each_member's_sign": {"agree": 1, "disagree": 1, "too_close_to_tell": 1}, "on_each_pair's_order": {"agree": 2, "disagree": 0, "too_close_to_tell": 1}, "mean_difference": 0.967, "mean_absolute_difference_as_percent_of_the_mean_size": 61.7, "mean_absolute_difference_in_changes_between_members_as_percent_of_their_mean_size": 9.9}}}]}